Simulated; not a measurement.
{"material": "amorphous Ga₀.₉Hf₀.₁O₁.₅₅ on GaN", "family": "amorphous insulators on GaN and silicon carbide", "design": {"channel": "GaN", "host": "Ga", "guest": "Hf", "share": 0.1, "nitrogen": 0}, "what": "one cell of amorphous Ga₀.₉Hf₀.₁O₁.₅₅", "formula": "Ga42Hf5O73", "method": "Quenched from the melt with the learned potential PET-MAD, which also gave the vibrations, and relaxed with its cell in r²SCAN (our DFT code). The gap with vibrations is from one snapshot, so its difference from the gap at rest is noisy. A gap is at Γ. It passes over one filled level for every 20 anions, and up to as many empty ones that are spread over fewer than ten atoms. The optical permittivity is from r²SCAN in VASP.", "check_against_measurements": {"summary": "Barriers for holes were compared with 18 photoemission values from three groups, mostly of simple oxides on GaN. A change of insulator within one group's values was 0.63 eV off, against 1.03 eV for predicting no change, but among the metal oxides alone it was hardly better than predicting no change. Barriers for electrons failed the same check (1.6 eV off, no better than no change), and oxynitrides, the interface's own dipole and the other properties are unchecked.", "properties": {"barrier for holes": {"bar": "missed, with an error in a change of 0.63 eV, where 0.5 was allowed and predicting no change gives 1.03", "least_change_taken_as_resolved": "0.65 eV"}}, "failed": {"barrier for electrons": "an error in a change of 1.63 eV, against a bar of 0.50 and 1.60 for predicting no change"}}, "known_limit": "Against 12 measured cases on GaN and SiC, ten of this method's conduction edges were within about 0.8 eV, as often high as low. MgO's was about 3 eV too low, and that of an oxide of Al and Ti 1.5 eV too high. So a change in the barrier for electrons between insulators was no better than predicting none.", "caveats": ["By our own rule, a cell is partly crystallised if its cations' strongest Bragg peak is over half a perfect crystal's. Glassy ones have 0.15 to 0.4 of it, and some lie between.", "The hybrid's gaps of these glasses can miss those of real films by about 2 eV either way. Silica's is 9.9 eV against a measured 8.9 (Afanas'ev and Stesmans, 2000), and MgO's barriers on GaN are 2.3 eV for holes and 0.1 for electrons, against a measured 1.2 and 2.8 (Supardan and colleagues, 2019)."], "quench_ps": 14.1, "partly_crystallised": false, "density_g_cm3": 5.361, "optical_permittivity_zz": 3.392, "gap_ev": {"r2scan": 2.985, "hse06": 4.13, "dielectric_dependent_pbe0": 5.322, "dielectric_dependent_pbe0_with_vibrations": 5.192}, "cations": {"Ga": {"anions_around": 4.429, "median_bond_angstrom": 1.883}, "Hf": {"anions_around": 6.0, "median_bond_angstrom": 2.105}}, "largest_force_left_ev_angstrom": 0.036, "structure_from_learned_potential": {"lattice_angstrom": [[11.551, 0.0, 0.0], [0.0, 11.551, 0.0], [0.0, 0.0, 11.551]], "sites_fractional": [["O", 0.8132, 0.5579, 0.3393], ["Ga", 0.081, 0.6411, 0.364], ["Ga", 0.0071, 0.8543, 0.4505], ["Ga", 0.8481, 0.3059, 0.4104], ["Hf", 0.3538, 0.7661, 0.2091], ["O", 0.6435, 0.6928, 0.381], ["O", 0.6023, 0.1386, 0.2927], ["O", 0.9902, 0.0646, 0.2544], ["O", 0.3627, 0.6165, 0.6413], ["Ga", 0.0366, 0.7276, 0.0871], ["O", 0.6668, 0.9683, 0.1226], ["Ga", 0.0259, 0.0972, 0.4035], ["O", 0.5199, 0.9535, 0.4358], ["O", 0.2234, 0.4237, 0.7573], ["Ga", 0.4417, 0.1806, 0.0023], ["Ga", 0.2695, 0.8707, 0.4376], ["O", 0.1785, 0.5363, 0.2826], ["Ga", 0.2879, 0.198, 0.4829], ["O", 0.3933, 0.5853, 0.1503], ["Ga", 0.5244, 0.7883, 0.4212], ["O", 0.199, 0.7159, 0.1203], ["O", 0.3699, 0.7495, 0.3917], ["O", 0.0363, 0.3371, 0.633], ["O", 0.4133, 0.1125, 0.1633], ["O", 0.2746, 0.3744, 0.4717], ["O", 0.8985, 0.1682, 0.4802], ["Ga", 0.691, 0.5504, 0.4432], ["O", 0.9738, 0.3151, 0.3054], ["Ga", 0.6411, 0.697, 0.2057], ["O", 0.2149, 0.3205, 0.2141], ["O", 0.376, 0.7718, 0.8005], ["O", 0.329, 0.9371, 0.2698], ["Ga", 0.1846, 0.3078, 0.0326], ["O", 0.394, 0.863, 0.0618], ["O", 0.6099, 0.7188, 0.0401], ["O", 0.9905, 0.6791, 0.2313], ["O", 0.8028, 0.2948, 0.9407], ["O", 0.5303, 0.7953, 0.5892], ["Ga", 0.781, 0.4617, 0.2144], ["Ga", 0.5054, 0.4689, 0.1227], ["O", 0.291, 0.023, 0.4868], ["O", 0.8335, 0.1761, 0.7229], ["Ga", 0.6631, 0.1314, 0.1446], ["Ga", 0.7438, 0.5463, 0.737], ["Ga", 0.4932, 0.697, 0.7082], ["O", 0.3954, 0.9955, 0.6938], ["Ga", 0.9745, 0.6815, 0.8019], ["Ga", 0.1307, 0.5153, 0.8672], ["Ga", 0.8591, 0.7159, 0.3224], ["O", 0.5774, 0.4343, 0.4355], ["O", 0.0066, 0.42, 0.8559], ["O", 0.0342, 0.2621, 0.0551], ["O", 0.5945, 0.2123, 0.0243], ["Ga", 0.1556, 0.2738, 0.7379], ["O", 0.0225, 0.6427, 0.9531], ["O", 0.6877, 0.3917, 0.747], ["Ga", 0.9125, 0.923, 0.9089], ["Ga", 0.6849, 0.1722, 0.6596], ["O", 0.4942, 0.3513, 0.2269], ["O", 0.5231, 0.8007, 0.2319], ["O", 0.0753, 0.1251, 0.6999], ["O", 0.0688, 0.5106, 0.4686], ["Ga", 0.607, 0.3969, 0.5984], ["Ga", 0.2337, 0.556, 0.1348], ["O", 0.9887, 0.064, 0.909], ["Ga", 0.9625, 0.2067, 0.1781], ["Ga", 0.9557, 0.1982, 0.6269], ["O", 0.2198, 0.8394, 0.5991], ["O", 0.1962, 0.4714, 0.0086], ["O", 0.8322, 0.4135, 0.5231], ["O", 0.916, 0.8236, 0.7927], ["Hf", 0.1347, 0.3776, 0.3607], ["O", 0.2719, 0.1989, 0.6411], ["Ga", 0.254, 0.7274, 0.7035], ["O", 0.9004, 0.582, 0.6941], ["Ga", 0.865, 0.161, 0.8845], ["Ga", 0.6483, 0.3198, 0.8913], ["O", 0.8226, 0.1255, 0.1413], ["Hf", 0.3244, 0.4484, 0.621], ["Hf", 0.8496, 0.9468, 0.1877], ["O", 0.3522, 0.3012, 0.047], ["O", 0.569, 0.4507, 0.9722], ["Ga", 0.4595, 0.0512, 0.321], ["O", 0.6065, 0.1829, 0.8048], ["Ga", 0.3625, 0.2637, 0.2173], ["Ga", 0.1504, 0.0708, 0.9226], ["O", 0.9469, 0.8684, 0.0607], ["Ga", 0.3799, 0.9315, 0.8436], ["O", 0.4036, 0.1986, 0.3731], ["Ga", 0.5141, 0.9561, 0.5986], ["O", 0.7784, 0.0205, 0.905], ["O", 0.366, 0.0591, 0.9452], ["O", 0.7398, 0.3246, 0.2933], ["O", 0.1414, 0.2047, 0.4168], ["Ga", 0.5587, 0.8709, 0.0484], ["O", 0.9504, 0.707, 0.4609], ["O", 0.6422, 0.5383, 0.1777], ["Ga", 0.9638, 0.4773, 0.5877], ["O", 0.1318, 0.6434, 0.7594], ["O", 0.5442, 0.918, 0.8919], ["O", 0.6597, 0.5592, 0.5978], ["O", 0.21, 0.9594, 0.8177], ["Ga", 0.8915, 0.4351, 0.9597], ["O", 0.6104, 0.6416, 0.7953], ["O", 0.4638, 0.3787, 0.6603], ["Ga", 0.5869, 0.2928, 0.3555], ["O", 0.8857, 0.8908, 0.3482], ["O", 0.6466, 0.2492, 0.5307], ["Ga", 0.6395, 0.0238, 0.8299], ["O", 0.0579, 0.9866, 0.5156], ["O", 0.7873, 0.5522, 0.8993], ["O", 0.8919, 0.4595, 0.1118], ["Ga", 0.3106, 0.9973, 0.1073], ["O", 0.1653, 0.0287, 0.0729], ["Hf", 0.2105, 0.0182, 0.6487], ["Ga", 0.6402, 0.5972, 0.946], ["O", 0.6487, 0.0123, 0.6658], ["O", 0.1421, 0.7961, 0.3736], ["O", 0.7771, 0.7773, 0.1994], ["O", 0.1878, 0.2238, 0.8877]]}, "structure_after_r2scan": {"lattice_angstrom": [[11.758, 0.003, -0.119], [0.003, 11.246, -0.286], [-0.119, -0.286, 11.694]], "sites_fractional": [["O", 0.8098, 0.5568, 0.3311], ["Ga", 0.074, 0.643, 0.3669], ["Ga", 0.9983, 0.8615, 0.4611], ["Ga", 0.8558, 0.3125, 0.3986], ["Hf", 0.3606, 0.775, 0.2025], ["O", 0.6434, 0.6879, 0.384], ["O", 0.6038, 0.1302, 0.2866], ["O", 0.991, 0.0578, 0.2491], ["O", 0.3518, 0.5947, 0.6516], ["Ga", 0.0375, 0.7303, 0.096], ["O", 0.6692, 0.9641, 0.1145], ["Ga", 0.0279, 0.0957, 0.3968], ["O", 0.5188, 0.9518, 0.4401], ["O", 0.219, 0.4255, 0.777], ["Ga", 0.447, 0.1947, 0.0071], ["Ga", 0.2632, 0.8533, 0.4572], ["O", 0.1762, 0.5395, 0.2881], ["Ga", 0.2879, 0.1861, 0.4748], ["O", 0.3926, 0.5855, 0.1499], ["Ga", 0.52, 0.7806, 0.4186], ["O", 0.1971, 0.7233, 0.1301], ["O", 0.3629, 0.7517, 0.3832], ["O", 0.0253, 0.3459, 0.6361], ["O", 0.4156, 0.1275, 0.153], ["O", 0.2759, 0.3757, 0.4704], ["O", 0.9044, 0.1753, 0.4695], ["Ga", 0.701, 0.5488, 0.4472], ["O", 0.9802, 0.3171, 0.302], ["Ga", 0.6372, 0.6928, 0.2062], ["O", 0.2262, 0.3206, 0.2129], ["O", 0.3754, 0.7736, 0.7972], ["O", 0.3422, 0.9504, 0.2569], ["Ga", 0.1885, 0.3128, 0.0465], ["O", 0.406, 0.8613, 0.057], ["O", 0.6084, 0.7164, 0.0413], ["O", 0.9875, 0.6816, 0.2339], ["O", 0.8061, 0.2937, 0.9264], ["O", 0.509, 0.785, 0.586], ["Ga", 0.7714, 0.4585, 0.2045], ["Ga", 0.4924, 0.4528, 0.1091], ["O", 0.2834, 0.0144, 0.4903], ["O", 0.8387, 0.1617, 0.7076], ["Ga", 0.665, 0.1311, 0.1388], ["Ga", 0.7431, 0.5515, 0.7369], ["Ga", 0.4858, 0.6841, 0.7045], ["O", 0.3959, 0.0051, 0.6933], ["Ga", 0.9765, 0.6835, 0.8059], ["Ga", 0.1326, 0.5274, 0.8831], ["Ga", 0.8555, 0.7165, 0.3233], ["O", 0.5866, 0.4315, 0.438], ["O", 0.0147, 0.4127, 0.8652], ["O", 0.0426, 0.2567, 0.0619], ["O", 0.6017, 0.2106, 0.0195], ["Ga", 0.1133, 0.3006, 0.7785], ["O", 0.0207, 0.642, 0.9573], ["O", 0.6942, 0.391, 0.7391], ["Ga", 0.908, 0.9231, 0.92], ["Ga", 0.6886, 0.1617, 0.6494], ["O", 0.5012, 0.3532, 0.2338], ["O", 0.5241, 0.7975, 0.2444], ["O", 0.0781, 0.1451, 0.7126], ["O", 0.0647, 0.5115, 0.4675], ["Ga", 0.6073, 0.396, 0.596], ["Ga", 0.2362, 0.561, 0.1483], ["O", 0.9878, 0.0637, 0.9086], ["Ga", 0.9644, 0.2025, 0.1745], ["Ga", 0.9602, 0.1944, 0.6182], ["O", 0.217, 0.8373, 0.6092], ["O", 0.1877, 0.4767, 0.0222], ["O", 0.8293, 0.4264, 0.5098], ["O", 0.9111, 0.8235, 0.799], ["Hf", 0.1406, 0.3793, 0.3616], ["O", 0.2741, 0.212, 0.6308], ["Ga", 0.2527, 0.7189, 0.7058], ["O", 0.9, 0.5812, 0.6996], ["Ga", 0.865, 0.1553, 0.8673], ["Ga", 0.6526, 0.3204, 0.8796], ["O", 0.8225, 0.1238, 0.1442], ["Hf", 0.3179, 0.4102, 0.6368], ["Hf", 0.8448, 0.9453, 0.1934], ["O", 0.3733, 0.3333, 0.0464], ["O", 0.5703, 0.4437, 0.9609], ["Ga", 0.4674, 0.0436, 0.3195], ["O", 0.6147, 0.1805, 0.7939], ["Ga", 0.3712, 0.2673, 0.2327], ["Ga", 0.1463, 0.0728, 0.9261], ["O", 0.9409, 0.8671, 0.0666], ["Ga", 0.3815, 0.938, 0.8365], ["O", 0.4054, 0.1915, 0.3744], ["Ga", 0.5079, 0.9516, 0.5985], ["O", 0.7778, 0.0204, 0.9001], ["O", 0.3749, 0.065, 0.9449], ["O", 0.7428, 0.3195, 0.2858], ["O", 0.1461, 0.2003, 0.4053], ["Ga", 0.563, 0.8705, 0.031], ["O", 0.9427, 0.7094, 0.4636], ["O", 0.634, 0.5306, 0.1662], ["Ga", 0.9601, 0.4843, 0.5824], ["O", 0.1304, 0.6492, 0.7715], ["O", 0.546, 0.9173, 0.881], ["O", 0.6629, 0.5657, 0.5995], ["O", 0.2134, 0.9705, 0.8133], ["Ga", 0.8891, 0.4371, 0.9561], ["O", 0.6044, 0.6406, 0.7969], ["O", 0.471, 0.3758, 0.6623], ["Ga", 0.5975, 0.2896, 0.3531], ["O", 0.8833, 0.8974, 0.3544], ["O", 0.6481, 0.2413, 0.5269], ["Ga", 0.6419, 0.0201, 0.8221], ["O", 0.0511, 0.0023, 0.5253], ["O", 0.7866, 0.5549, 0.8987], ["O", 0.884, 0.4541, 0.1078], ["Ga", 0.3213, 0.0028, 0.0963], ["O", 0.1737, 0.0141, 0.0646], ["Hf", 0.2139, 0.0346, 0.6543], ["Ga", 0.6371, 0.5923, 0.943], ["O", 0.648, 0.9995, 0.6605], ["O", 0.1305, 0.8005, 0.3874], ["O", 0.7717, 0.7752, 0.2039], ["O", 0.1925, 0.2281, 0.9028]]}, "run_times": ["r²SCAN and HSE06 on the channel's crystal in our DFT code (4 atoms): 11 s on 16 vCPUs (Intel Xeon).", "melt, quench and vibrations of the glass with PET-MAD, 6 runs (120 atoms): 2,593 to 2,874 s each on 4 vCPUs (AMD EPYC).", "r²SCAN relaxation of the glass in our DFT code, 6 runs (120 atoms): 208 to 909 s each on 16 vCPUs (AMD EPYC, Intel Xeon).", "levels of the glass in our DFT code, once with HSE06 and twice with dielectric-dependent PBE0, 6 runs (120 atoms): 415 to 1,217 s each on 16 vCPUs (AMD EPYC, Intel Xeon).", "melt and quench of the insulator on the channel with PET-MAD, 10 runs (302 atoms): 1,265 to 1,930 s each on 16 vCPUs (AMD EPYC).", "r²SCAN relaxation of the stack in our DFT code, 10 runs (392 atoms): 365 to 1,472 s each on 16 vCPUs (AMD EPYC, Intel Xeon)."]}